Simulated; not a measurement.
{"formula": "LuNbO4", "space_group": "C2/c", "property": "vacancy", "of": {"defect": "O vacancy", "site": ["O", "8f", 0.2499, 0.0324, 0.793], "charge": 0}, "method": {"name": "r²SCAN supercell, relaxed in a fixed cell", "program": "dft", "known_error": "In 25 pure metals the vacancy's energy was 0.3 eV from the measured one on average and up to 1.1 eV off, and O's in twelve oxides 0.8 eV and up to 1.9; no alloy or metallic compound was checked, and of magnetic compounds only two oxides, whose O vacancies were 0.3 and 0.9 eV too high."}, "notes": ["It is in a supercell of 72 atoms that repeats every 10.0 Å.", "In the compound the chemical potential of O is at most its element's, and wherever it is lower, the vacancy costs less by as much.", "Only the neutral defect was calculated, though in a crystal with a gap a charged one may cost less.", "An element's sites are numbered in the order in which the structure lists them.", "The remaining notes are on the crystal's structure and ground state.", "In a wide-gap oxide of Ti, V, Nb, Ta, Mo or W, the gap in r²SCAN is typically 0 to 15% below the measured edge of absorption, by our tests."], "structure": {"cell": {"a": 7.014, "b": 10.833, "c": 5.054, "beta": 132.17}, "sites": [["Lu", "4e", 0, 0.1282, 0.25], ["Nb", "4e", 0, 0.6097, 0.25], ["O", "8f", 0.1651, 0.2881, 0.6631], ["O", "8f", 0.2499, 0.0324, 0.793]], "relaxed_in": "r²SCAN", "starting_structure": "a calculated one from the Materials Project"}, "values": {"formation_energy_with_its_atom_put_in_its_element_eV": 6.08, "the_same_with_no_atom_moved_eV": 6.23, "element_as": "O₂ molecules", "change_of_net_moment_muB": 0.0}, "ground_state": {"method": "r²SCAN", "program": "dft", "energy_above_hull_meV_per_atom": 0, "magnetic_order": "none"}, "notes_on_the_results": {"notes": ["Of the sites that DFT relaxed, the cheapest is O2.", "Relaxing moves the nearest atoms: 1 Nb by 0.01 Å inwards; 1 Lu by 0.03 Å outwards.", "The crystal's gap in r²SCAN is 4.09 eV, and the vacancy leaves 2.0 electrons in it, about 2.7 eV above the valence band.", "A learned potential (PET-OMat) gave DFT its first guesses, and found no other low minimum by pushing the atoms around this vacancy. Also relaxed: O1, 0.33 eV higher (its largest move is O's 0.21 Å and its highest filled level lies about 2.9 eV above the valence band)."]}, "run_times": {"this_property": ["The learned potential PET-OMat, relaxations of a supercell with a vacancy (71 atoms, 2 defect positions): 74 s on 16 vCPUs (AMD EPYC).", "r²SCAN relaxation in a fixed cell, 4 runs (9 k-points): from 36 s (72 atoms, 5 steps) to 65 s (71 atoms, 9 steps) on 16 vCPUs (AMD EPYC), summing to 3.0 min.", "r²SCAN single point, 9 runs (71 atoms): from 19 s (9 k-points) to 3.0 min (9 k-points, spin-polarised) on 16 vCPUs (AMD EPYC), summing to 14 min.", "r²SCAN single point, 2 runs (12 atoms): 9 s (54 k-points) and 24 s (144 k-points) on 4 vCPUs (AMD EPYC).", "Together these used 5.0 vCPU-hours.", "Its runs, timed or not, include those on the perfect crystal, but not any shared ones behind its element's energy."]}}